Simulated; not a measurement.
{"film": "amorphous In–Ga oxide (In:Ga = 3:1)", "defect": "none", "method": "Plane-wave PAW DFT in VASP 6.6.1, with the potentials In_d, Ga_d_GW, Zn, O and H, at 450 eV, in a periodic amorphous cell of about 72 metal atoms, made self-consistent at the one k-point (¼, ¼, ¼). Each run begins with a rough one in PBEsol, which in a charged cell gives a BRMIX warning, as it starts from neutral atoms. Every run is a single point at a structure that r²SCAN relaxed in our DFT code, in a cell that a learned potential had quenched. r²SCAN and LAK are meta-GGAs, and HSE06 is a screened hybrid. A quadrupole coupling, as NMR sees it, is C_Q = eQV_zz/h, where V_zz is the largest principal value in size of the electric field gradient at the nucleus, with the atoms at rest and no spin. η is that tensor's asymmetry, from 0 to 1, and near 1 the sign of C_Q means little. Q is 2.85783 for ²H, −25.58 for ¹⁷O, 772 for ¹¹⁵In, 107 for ⁷¹Ga and 122 for ⁶⁷Zn, in mb (Pyykkö, Mol. Phys. 116, 1328, 2018), the last good to 8%. The cores are frozen, so their polarisation is left out. Semicore r²SCAN frees the s and p shells under the metals' d shells, with their _sv_GW potentials at 520 eV. In, Ga and Zn count as bonded to O within 2.65, 2.35 and 2.5 Å, and to H within 2.45, 2.2 and 2.25, and H to O within 1.3.", "film's_making": "The film is modelled by 8 cubic, periodic and stoichiometric cells of 180 atoms, with no surface and no hydrogen of their own. A learned potential cooled each from a melt, at 10 K/ps from 1,900 to 700 K, at no pressure. r²SCAN relaxed the cells to zero pressure, though a cube keeps a shear stress of about 1 GPa, and aged them: it put a vacancy (neutral, and +2) or a proton at each O, or a hydride beside each metal atom, relaxed, undid that and relaxed again, and kept any form that was over 0.04 eV lower with no O–O or metal–metal bond. A wider search can still find lower ones. A sputtered or ALD film isn't made so, and its structure may differ.", "known_errors": "Against PySCF's r²SCAN with all electrons in 11 small molecules, the gradients at In, Ga and Zn were on average 10 to 12% too small with the usual potentials, and 2 to 4% with semicore ones, which free the next s and p shells. With either they were about 4% too small at O, and 3% too large at H. In four cells of amorphous InGaZnO₄, semicore potentials raised In's by 10%, Ga's by 9% and Zn's by 4%. No value here is corrected for that. In five defects' cells with the usual potentials, a cutoff of 600 eV or four k-points moved an element's in r²SCAN by under 1% on average. No larger cell was tried, and no second code has repeated a film.", "lab_check": "Against seven measured couplings of Zn, Ga and O in crystalline oxides and hydroxides, r²SCAN's median miss was 20%, which misses our bar of 15%, LAK's 20% and HSE06's 18%. r²SCAN's were 20 to 26% too small at three Ga, 43% at the one Zn, and up to 17% too large at three O. With semicore potentials, which we tried afterwards, its median miss was 18%. We found none at In or H, or in a film.", "series": "Quadrupole couplings: perfect cells of amorphous In–Ga oxide (In:Ga = 3:1)", "cell": {"name": "cell 4", "atoms": "In54 Ga18 O108", "side_Å": 13.26, "film's_density_g/cm³": 6.51}, "¹¹⁵In": {"columns": "the atom (and its neighbours), its shortest and longest bonds in Å, C_Q in MHz in r²SCAN, LAK, HSE06 and semicore r²SCAN, and η in r²SCAN", "rows": ["0 (6 O) 2.10 2.41 159 157 167 168 0.69", "1 (6 O) 2.11 2.53 245 245 257 268 0.50", "2 (5 O) 2.02 2.30 -260 -257 -274 -277 0.10", "3 (6 O) 2.13 2.32 166 165 174 184 0.98", "4 (5 O) 2.07 2.32 -208 -205 -220 -216 0.61", "5 (6 O) 2.08 2.34 157 155 165 166 0.72", "6 (6 O) 2.06 2.60 238 237 250 253 0.85", "7 (6 O) 2.10 2.44 -122 -121 -130 -133 0.43", "8 (6 O) 2.08 2.32 -160 -159 -169 -175 0.39", "9 (6 O) 2.06 2.48 -225 -225 -236 -238 0.74", "10 (6 O) 2.14 2.40 119 119 123 117 0.44", "11 (6 O) 2.11 2.32 114 114 120 129 0.10", "12 (5 O) 2.06 2.33 404 402 421 438 0.06", "13 (5 O) 2.10 2.17 185 184 195 212 0.37", "14 (6 O) 2.08 2.34 -169 -167 -178 -171 0.71", "15 (6 O) 2.09 2.25 131 131 138 139 0.87", "16 (6 O) 2.11 2.61 264 261 277 290 0.11", "17 (5 O) 2.10 2.18 144 143 150 163 0.45", "18 (4 O) 1.97 2.10 -302 -298 -323 -327 0.71", "19 (6 O) 2.10 2.40 218 217 228 234 0.90", "20 (6 O) 2.10 2.30 201 199 210 213 0.90", "21 (6 O) 2.11 2.54 -229 -226 -242 -247 0.73", "22 (6 O) 2.10 2.41 -136 -135 -145 -155 0.47", "23 (6 O) 2.07 2.27 -215 -214 -227 -226 0.81", "24 (5 O) 1.99 2.31 -425 -421 -451 -444 0.56", "25 (6 O) 2.06 2.34 -140 -138 -145 -153 0.76", "26 (6 O) 2.10 2.51 -162 -162 -172 -183 0.94", "27 (5 O) 2.08 2.17 189 186 200 205 0.74", "28 (5 O) 2.07 2.32 391 387 410 440 0.64", "29 (6 O) 2.14 2.24 -102 -100 -108 -113 0.85", "30 (5 O) 2.04 2.57 353 351 373 383 0.97", "31 (5 O) 2.13 2.24 213 209 223 238 0.23", "32 (6 O) 2.07 2.35 68 67 74 76 0.84", "33 (5 O) 2.07 2.29 137 135 144 143 0.74", "34 (6 O) 2.15 2.31 128 127 134 157 0.31", "35 (5 O) 2.05 2.30 -148 -147 -157 -161 0.20", "36 (5 O) 2.07 2.23 133 132 138 143 0.71", "37 (6 O) 2.13 2.22 72 72 77 73 0.67", "38 (6 O) 2.12 2.25 174 172 183 189 0.58", "39 (6 O) 2.12 2.34 177 175 186 190 0.69", "40 (5 O) 2.06 2.26 -190 -188 -201 -201 0.72", "41 (5 O) 2.07 2.30 295 292 308 318 0.33", "42 (5 O) 2.08 2.18 182 181 196 216 0.45", "43 (5 O) 2.09 2.32 -131 -131 -139 -137 0.36", "44 (6 O) 2.12 2.30 157 156 164 163 0.72", "45 (5 O) 2.03 2.31 273 269 288 306 0.40", "46 (6 O) 2.11 2.24 166 165 175 186 0.85", "47 (6 O) 2.11 2.45 -120 -117 -126 -139 0.75", "48 (5 O) 2.01 2.23 -287 -286 -300 -303 0.40", "49 (6 O) 2.08 2.51 -148 -148 -155 -165 0.16", "50 (6 O) 2.15 2.34 -163 -162 -172 -174 0.86", "51 (6 O) 2.09 2.48 280 278 294 293 0.98", "52 (6 O) 2.07 2.41 -168 -166 -177 -177 0.71", "53 (5 O) 2.04 2.20 -147 -146 -155 -153 0.80"], "mean_size_of_C_Q_MHz": {"all": {"r²SCAN": 194, "LAK": 193, "HSE06": 205, "semicore r²SCAN": 210}, "the 20 with 5 O": {"r²SCAN": 235, "LAK": 233, "HSE06": 247, "semicore r²SCAN": 255}, "the 33 with 6 O": {"r²SCAN": 166, "LAK": 165, "HSE06": 175, "semicore r²SCAN": 180}}}, "⁷¹Ga": {"columns": "the atom (and its neighbours), its shortest and longest bonds in Å, C_Q in MHz in r²SCAN, LAK, HSE06 and semicore r²SCAN, and η in r²SCAN", "rows": ["54 (4 O) 1.83 1.88 14.1 14.2 14.6 15.3 0.58", "55 (4 O) 1.82 1.86 14.0 14.0 14.6 15.5 0.84", "56 (4 O) 1.82 1.86 9.2 9.3 9.4 9.9 0.54", "57 (5 O) 1.84 2.16 -21.5 -21.7 -22.4 -22.7 0.73", "58 (6 O) 1.92 2.25 -8.1 -8.1 -8.3 -8.8 0.95", "59 (4 O) 1.82 1.89 19.8 19.9 20.4 21.1 0.51", "60 (4 O) 1.84 1.93 -13.4 13.6 -13.8 -14.2 0.98", "61 (4 O) 1.84 1.88 17.5 17.4 17.9 19.7 0.28", "62 (5 O) 1.85 2.03 -6.1 -6.1 -6.2 -6.4 0.90", "63 (5 O) 1.91 2.14 23.3 23.6 24.0 25.4 0.58", "64 (4 O) 1.78 1.90 -18.5 -18.7 -19.2 -19.6 0.66", "65 (4 O) 1.82 1.85 8.6 8.6 8.9 9.3 0.89", "66 (4 O) 1.82 1.87 9.2 9.1 9.6 9.3 0.56", "67 (5 O) 1.83 2.21 -19.2 -19.3 -20.0 -20.8 0.39", "68 (5 O) 1.86 1.99 16.1 16.1 16.6 17.7 0.47", "69 (5 O) 1.82 2.10 16.0 16.1 16.6 17.2 0.80", "70 (5 O) 1.92 2.10 11.9 12.2 12.2 12.5 0.43", "71 (4 O) 1.78 1.88 27.9 28.0 28.9 30.3 0.66"], "mean_size_of_C_Q_MHz": {"all": {"r²SCAN": 15.2, "LAK": 15.3, "HSE06": 15.8, "semicore r²SCAN": 16.4}, "the 10 with 4 O": {"r²SCAN": 15.2, "LAK": 15.3, "HSE06": 15.7, "semicore r²SCAN": 16.4}, "the 7 with 5 O": {"r²SCAN": 16.3, "LAK": 16.4, "HSE06": 16.8, "semicore r²SCAN": 17.5}}}, "¹⁷O": {"columns": "the atom (and its neighbours), its shortest and longest bonds in Å, C_Q in MHz in r²SCAN, LAK, HSE06 and semicore r²SCAN, and η in r²SCAN", "rows": ["72 (In2Ga2) 1.88 2.19 -2.70 -2.61 -2.74 -2.71 0.88", "73 (In4) 2.10 2.31 -1.96 -1.81 -2.07 -1.96 0.60", "74 (In3) 2.04 2.25 5.57 5.23 5.85 5.56 0.12", "75 (In4) 2.10 2.24 -1.97 -1.80 -2.12 -1.96 0.64", "76 (In4) 2.11 2.34 3.04 2.85 3.15 3.02 0.48", "77 (In3Ga) 2.10 2.20 2.32 2.15 2.50 2.31 0.39", "78 (In3) 2.07 2.25 -3.23 -3.01 -3.41 -3.22 0.74", "79 (In2Ga) 1.89 2.11 4.84 4.47 5.12 4.84 0.11", "80 (In2Ga) 1.88 2.10 6.21 5.79 6.45 6.21 0.07", "81 (In4) 2.10 2.45 4.56 4.25 4.80 4.55 0.60", "82 (In3Ga) 1.87 2.26 -2.02 -1.91 -2.09 -2.01 0.66", "83 (In2Ga) 1.90 2.17 6.30 5.79 6.56 6.30 0.37", "84 (In3) 2.07 2.11 5.38 4.97 5.65 5.36 0.25", "85 (InGa2) 1.82 2.08 5.06 4.74 5.26 5.08 0.32", "86 (In2Ga2) 1.92 2.61 -2.10 -2.04 -2.16 -2.12 0.43", "87 (InGa2) 1.86 2.11 3.07 2.83 3.25 3.07 0.45", "88 (In3) 2.07 2.13 5.91 5.38 6.26 5.89 0.17", "89 (In4Ga) 2.15 2.51 2.13 2.07 2.20 2.12 0.26", "90 (In3) 2.07 2.15 4.99 4.71 5.24 4.98 0.76", "91 (In3Ga) 2.10 2.41 3.83 3.55 4.08 3.83 0.21", "92 (In2Ga2) 1.84 2.41 -3.35 -3.23 -3.44 -3.36 0.74", "93 (In4) 2.10 2.30 -1.89 -1.71 -2.03 -1.88 0.61", "94 (In4) 2.10 2.31 -2.19 -2.11 -2.28 -2.17 0.61", "95 (In2Ga) 1.93 2.18 3.66 3.41 3.86 3.66 0.34", "96 (In4) 2.15 2.24 1.86 1.87 1.85 1.86 0.23", "97 (In2Ga2) 1.85 2.38 3.09 2.91 3.18 3.08 0.52", "98 (In3) 2.11 2.22 3.85 3.56 4.10 3.83 0.33", "99 (In2Ga) 1.85 2.21 4.89 4.61 5.06 4.89 0.84", "100 (In3Ga) 1.95 2.51 3.77 3.52 3.94 3.76 0.86", "101 (In3Ga) 2.09 2.38 2.44 2.37 2.51 2.43 0.93", "102 (In4) 2.11 2.19 -1.07 -1.12 -1.03 -1.05 0.76", "103 (In3Ga) 1.95 2.30 -2.19 -2.08 -2.29 -2.17 0.86", "104 (In3Ga) 1.88 2.31 2.60 2.50 2.68 2.60 0.08", "105 (In3) 2.07 2.17 5.00 4.61 5.30 4.99 0.89", "106 (InGa2) 1.84 2.22 5.42 5.17 5.59 5.43 0.68", "107 (In3Ga) 1.93 2.29 2.67 2.48 2.85 2.67 0.56", "108 (InGa2) 1.83 2.14 5.13 4.82 5.33 5.15 0.77", "109 (In2Ga) 1.78 2.11 4.80 4.52 4.98 4.81 0.29", "110 (In3Ga) 1.91 2.29 -1.87 -1.73 -1.98 -1.87 0.98", "111 (In3Ga) 1.98 2.26 2.14 2.02 2.19 2.12 0.59", "112 (In4) 2.29 2.33 2.61 2.54 2.69 2.60 0.92", "113 (In3Ga) 1.92 2.34 2.88 2.78 2.95 2.86 0.23", "114 (In3) 2.05 2.22 6.01 5.52 6.30 6.00 0.18", "115 (InGa2) 1.82 2.15 -5.39 -5.13 -5.53 -5.41 0.53", "116 (In4) 2.09 2.32 3.40 3.16 3.56 3.37 0.36", "117 (In4) 2.13 2.27 -0.85 -0.79 -0.93 -0.84 0.61", "118 (In2Ga) 1.93 2.16 3.48 3.30 3.65 3.48 0.56", "119 (In3Ga) 2.00 2.22 2.96 2.78 3.11 2.95 0.85", "120 (In3Ga) 1.85 2.30 2.36 2.21 2.49 2.37 0.78", "121 (In4) 2.04 2.30 -2.95 -2.72 -3.14 -2.93 0.33", "122 (In3Ga) 1.85 2.32 -2.52 -2.42 -2.61 -2.52 0.54", "123 (In2Ga) 1.78 2.08 5.77 5.38 6.00 5.77 0.18", "124 (In3Ga) 1.86 2.53 1.81 1.60 2.00 1.83 0.76", "125 (In4) 2.14 2.35 2.92 2.68 3.07 2.90 0.85", "126 (In2Ga) 1.83 2.16 3.99 3.65 4.19 4.00 0.50", "127 (In3) 2.05 2.13 5.66 5.22 5.92 5.64 0.28", "128 (In4) 2.14 2.40 3.38 3.17 3.56 3.37 0.03", "129 (In2Ga) 1.82 2.34 4.71 4.24 5.04 4.72 0.54", "130 (In2Ga) 1.94 2.12 4.82 4.50 5.02 4.82 0.68", "131 (In3Ga) 1.87 2.21 -2.68 -2.58 2.76 -2.68 0.98", "132 (In3Ga) 1.88 2.34 -3.00 -2.92 -3.02 -3.01 0.60", "133 (In2Ga) 1.84 2.11 4.64 4.17 4.98 4.64 0.27", "134 (In3Ga) 2.10 2.19 -1.50 -1.33 -1.65 -1.48 0.71", "135 (In3) 2.08 2.10 6.16 5.84 6.38 6.15 0.23", "136 (In2Ga) 2.03 2.08 5.22 4.91 5.40 5.21 0.63", "137 (In3) 2.02 2.07 5.91 5.41 6.22 5.90 0.01", "138 (In4) 2.17 2.25 2.18 2.05 2.26 2.17 0.89", "139 (Ga3) 1.85 2.14 3.96 3.70 4.14 3.97 0.76", "140 (In4) 2.12 2.44 -2.01 -1.98 -2.04 -1.99 0.24", "141 (In3Ga) 1.87 2.32 2.14 2.09 2.16 2.12 0.26", "142 (In4) 2.12 2.31 2.31 2.08 2.49 2.31 0.31", "143 (In2Ga) 1.86 2.15 5.16 4.76 5.44 5.17 0.27", "144 (InGa2) 1.82 2.15 5.81 5.51 5.98 5.83 0.45", "145 (In4) 2.11 2.32 -1.50 -1.49 -1.55 -1.50 0.71", "146 (In4) 2.12 2.40 -2.92 -2.70 -3.09 -2.90 0.41", "147 (In3Ga) 1.82 2.48 -3.43 -3.23 -3.59 -3.41 0.81", "148 (In2Ga) 1.92 2.11 4.55 4.23 4.73 4.54 0.64", "149 (In4) 2.09 2.25 -3.16 -2.92 -3.31 -3.14 0.40", "150 (In4) 2.12 2.27 2.21 2.08 2.33 2.20 0.54", "151 (In2Ga) 1.93 2.14 5.80 5.38 6.07 5.80 0.28", "152 (InGa2) 1.85 2.19 -4.84 -4.59 -5.00 -4.86 0.29", "153 (In2Ga) 1.83 2.18 3.39 3.23 3.56 3.39 0.46", "154 (In3Ga) 1.86 2.25 2.88 2.74 3.00 2.87 0.28", "155 (In4) 2.09 2.24 1.78 1.70 1.82 1.76 0.85", "156 (In2Ga) 1.83 2.07 5.57 5.21 5.80 5.56 0.35", "157 (In2Ga) 1.82 2.22 3.72 3.38 3.96 3.71 0.56", "158 (In3Ga) 2.01 2.28 3.34 3.15 3.50 3.33 0.43", "159 (In3Ga) 1.85 2.57 2.47 2.23 2.67 2.46 0.74", "160 (In4) 2.11 2.28 -1.93 -1.79 -2.08 -1.92 0.87", "161 (InGa2) 1.85 2.03 6.15 5.67 6.41 6.16 0.44", "162 (In2Ga) 1.92 2.14 5.63 5.30 5.86 5.63 0.09", "163 (In3) 2.11 2.17 3.80 3.52 4.05 3.80 0.74", "164 (InGa2) 1.84 2.29 5.74 5.37 5.96 5.75 0.26", "165 (In3Ga) 1.86 2.30 -2.29 -2.24 -2.30 -2.30 0.20", "166 (In3) 2.13 2.20 -3.49 -3.30 -3.70 -3.48 0.73", "167 (In4) 2.16 2.34 1.58 1.46 1.68 1.58 0.97", "168 (In3Ga) 1.92 2.41 -4.01 -3.79 -4.14 -4.01 0.58", "169 (In3) 2.03 2.10 5.32 4.88 5.63 5.31 0.20", "170 (In3) 2.06 2.10 4.43 4.04 4.74 4.43 0.29", "171 (In3) 1.99 2.17 5.51 5.12 5.77 5.51 0.19", "172 (In3) 2.14 2.18 4.97 4.71 5.18 4.96 0.15", "173 (In3Ga) 1.89 2.45 3.71 3.53 3.88 3.72 0.14", "174 (In2Ga2) 1.85 2.60 2.82 2.68 2.92 2.83 0.46", "175 (In2Ga) 1.89 2.19 2.57 2.41 2.63 2.56 0.29", "176 (In2Ga) 1.86 2.17 5.62 5.29 5.81 5.62 0.48", "177 (In4) 2.09 2.48 3.45 3.20 3.65 3.43 0.71", "178 (In2Ga) 1.83 2.16 5.61 5.35 5.79 5.62 0.64", "179 (In4) 2.08 2.54 -2.03 -1.87 -2.18 -2.02 0.77"], "mean_size_of_C_Q_MHz": {"all": {"r²SCAN": 3.65, "LAK": 3.42, "HSE06": 3.82, "semicore r²SCAN": 3.65}, "the 50 with 3 metals": {"r²SCAN": 4.93, "LAK": 4.6, "HSE06": 5.16, "semicore r²SCAN": 4.93}, "the 57 with 4 metals": {"r²SCAN": 2.55, "LAK": 2.41, "HSE06": 2.67, "semicore r²SCAN": 2.55}}}, "run_times": ["r²SCAN ground state, with core levels and field gradients, in VASP (180 atoms): 552 s on 16 vCPUs (AMD EPYC).", "LAK ground state, with core levels and field gradients, in VASP (180 atoms): 952 s on 16 vCPUs (AMD EPYC).", "HSE06 ground state, with core levels and field gradients, in VASP (180 atoms): 2,835 s on 16 vCPUs (AMD EPYC).", "semicore r²SCAN ground state, with core levels and field gradients, in VASP (180 atoms): 2,541 s on 16 vCPUs (AMD EPYC)."]}